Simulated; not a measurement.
{"formula": "Ba2InTiO6", "space_group": "Fm-3m", "property": "magnetic ground state among collinear orders", "method": {"name": "r²SCAN", "program": "dft", "known_error": "On oxides and halides that come out as metals without a U in our tests, it told rightly whether a magnet has a net moment or is an antiferromagnet in 25 of 44, and gave moments to 32 of 38 that have no magnetic order. Its competing phases and elements may have used any of our builds. Put on one zero, their energies agreed within 0.13 meV per atom in nine of ten, but about one magnetic run in fifty ended in another state."}, "notes": ["The moments are spins alone, and a site's is that within a sphere whose radius is about 0.4 of its atom's shortest bond.", "r²SCAN can give a metal moments that are too large, or that the real one lacks, and can choose the wrong order."], "caution": "Some of these results are doubtful; see the notes after them.", "structure": {"cell": {"a": 8.236}, "sites": [["Ba", "8c", 0.25, 0.25, 0.25], ["In", "4a", 0, 0, 0], ["Ti", "4b", 0.5, 0.5, 0.5], ["O", "24e", 0.2617, 0, 0]], "relaxed_in": "r²SCAN", "starting_structure": "a calculated one from the Alexandria database"}, "values": {"magnetic_order": "ferromagnetic", "kind_of_order_is_decided_in_this_method": true, "net_moment_μB_per_formula_unit": 1.0, "magnetisation_T": 0.083, "site_moments_μB": {"Ti": -0.04, "O": 0.17}, "spin_polarisation_at_fermi_level_percent": -100, "whole_band_gap_of_the_insulating_spin_eV": 4.08, "list_of_orders": [{"order": "parallel spins", "energy_meV_per_magnetic_atom": 0}, {"order": "no moments", "energy_meV_per_magnetic_atom": 9.6}]}, "ground_state": {"method": "r²SCAN", "program": "dft", "energy_above_hull_meV_per_atom": 48}, "notes_on_the_results": {"notes": ["By their coarse meshes of k-points, the list's energies can be several meV off.", "The polarisation is averaged over about 0.1 eV, and is negative since it favours the minority spin.", "This is the lowest state found from nine collinear starts. The list's distances and energies, per O, are from rougher runs with fewer k-points, on the structure relaxed from parallel spins. With the full k-points, and relaxed only where that promised a gain, the best other state lies 8.4 meV per O higher.", "It is a half-metal, with its gap in the majority spin. The crystal's carriers and moments are those of holes in its anions' p bands. A functional without exact exchange spreads such holes too far, and so can a hybrid on the same symmetric structure. A real crystal would probably trap them, on single anions or in bonds between two, and not be a magnetic metal."]}}